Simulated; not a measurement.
{"formula": "Ti3NbGa2", "space_group": "P4/mmm", "property": "magnetic ground state among collinear orders", "method": {"name": "r²SCAN", "program": "dft", "known_error": "On metals with no moment on V to Ni or in an f shell in our tests, it told rightly whether a magnet has a net moment or is an antiferromagnet in 4 of 7, gave moments to 7 of 18 that have no magnetic order, and made weak magnets' moments several times too large. Its competing phases and elements may have used any of our builds. Put on one zero, their energies agreed within 0.13 meV per atom in nine of ten, but about one magnetic run in fifty ended in another state."}, "notes": ["The moments are spins alone, and a site's is that within a sphere whose radius is about 0.4 of its atom's shortest bond.", "A label such as Ti1 counts that element's sites, in the structure's order.", "The polarisation is averaged over about 0.1 eV.", "r²SCAN can give a metal moments that are too large, or that the real one lacks, and can choose the wrong order."], "caution": "Some of these results are doubtful; see the notes after them.", "structure": {"cell": {"a": 3.286, "c": 9.07}, "sites": [["Ti", "1a", 0, 0, 0], ["Ti", "2g", 0, 0, 0.3285], ["Nb", "1d", 0.5, 0.5, 0.5], ["Ga", "2h", 0.5, 0.5, 0.1706]], "relaxed_in": "r²SCAN", "starting_structure": "a calculated one from the Alexandria database"}, "values": {"magnetic_order": "ferromagnetic", "kind_of_order_is_decided_in_this_method": true, "net_moment_μB_per_formula_unit": 0.76, "magnetisation_T": 0.09, "site_moments_μB": {"Ti1": 0.62}, "spin_polarisation_at_fermi_level_percent": 3, "list_of_orders": [{"order": "parallel spins", "energy_meV_per_magnetic_atom": 0}, {"order": "spins opposed in half of the Ti1–Ti1 pairs at 3.28 Å, half at 4.64 Å and none at 9.09 Å", "energy_meV_per_magnetic_atom": 7.3}, {"order": "spins opposed in 1/4 of the Ti1–Ti1 pairs at 3.28 Å, half at 4.64 Å and all at 9.09 Å", "energy_meV_per_magnetic_atom": 9.9}, {"order": "spins opposed in none of the Ti1–Ti1 pairs at 3.28 Å, none at 4.64 Å and all at 9.09 Å", "energy_meV_per_magnetic_atom": 16.1}, {"order": "spins opposed in all of the Ti1–Ti1 pairs at 3.28 Å, none at 4.64 Å and none at 9.09 Å (0.2 μB on Ti)", "energy_meV_per_magnetic_atom": 29}]}, "ground_state": {"method": "r²SCAN", "program": "dft", "energy_above_hull_meV_per_atom": 111}, "notes_on_the_results": {"notes": ["By their coarse meshes of k-points, the list's energies can be several meV off.", "The crystal lies 111 meV per atom above another structure of this formula, one built by analogy with a form of Ti₃NbAl₂, in space group P-3m1.", "This is the lowest state found from nine collinear starts. The list's distances and energies, per magnetic atom, are from rougher runs with fewer k-points, on the structure relaxed from parallel spins. With the full k-points, and relaxed only where that promised a gain, the best other state of short period (spins opposed in none of the pairs at 3.28 Å, none at 4.64 Å and all at 9.09 Å) lies 13.7 meV per magnetic atom higher. An order that turns over less often, as with two layers up and two down, or unevenly, as with one spin in four, lies closer to parallel spins, at +8.8 meV per magnetic atom with the full k-points, but isn't counted as the best other state. At least one more order whose period is longer than the shortest in its direction lies closer too, and isn't counted either. The list leaves out further states, from +16.7 up. The atoms that count as magnetic here are 1/3 of the Ti."]}}